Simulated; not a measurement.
{"formula": "C20H20S2", "space_group": "P-1", "property": "band gap", "method": {"name": "HSE06, without phonons or spin–orbit coupling, but for the values that name the coupling", "program": "dft", "known_error": ""}, "notes": ["Coordinates of k are in the reciprocal axes of the conventional cell."], "structure": {"cell": {"a": 4.493, "b": 7.198, "c": 12.607, "alpha": 77.5, "beta": 84.03, "gamma": 81.85}, "sites": [["C", "2i", 0.0312, 0.1215, 0.1352], ["C", "2i", 0.0954, 0.6859, 0.7281], ["C", "2i", 0.0877, 0.4483, 0.2167], ["C", "2i", 0.1271, 0.8496, 0.7679], ["C", "2i", 0.1491, 0.1322, 0.612], ["C", "2i", 0.2165, 0.2557, 0.0792], ["C", "2i", 0.2466, 0.4216, 0.1185], ["C", "2i", 0.3181, 0.9963, 0.7033], ["C", "2i", 0.3364, 0.2838, 0.5461], ["C", "2i", 0.4432, 0.5367, 0.0452], ["H", "2i", 0.0086, -0.0042, 0.1037], ["H", "2i", 0.0607, 0.8001, 0.3527], ["H", "2i", 0.0802, 0.0476, 0.5584], ["H", "2i", 0.1063, 0.5749, 0.248], ["H", "2i", 0.2217, 0.6644, 0.6526], ["H", "2i", 0.215, 0.3768, 0.4798], ["H", "2i", 0.3884, 0.0797, 0.7572], ["H", "2i", 0.399, 0.3739, 0.5978], ["H", "2i", 0.5246, 0.9245, 0.6681], ["H", "2i", 0.5454, 0.2167, 0.5104], ["S", "2i", 0.4305, 0.2465, 0.9562]], "relaxed_in": "r²SCAN+rVV10", "starting_structure": "a measured one from the Crystallography Open Database"}, "values": {"band_gap_eV": 3.37, "gap_type": "direct", "valence_top_at": "zone-boundary point k = (0.5, 0.5, 0)", "conduction_bottom_at": "zone-boundary point k = (0.5, 0.5, 0)", "least_direct_gap_eV": 3.37, "band_gap_with_spin_orbit_eV": 3.37}, "ground_state": {"method": "r²SCAN+rVV10", "program": "dft", "energy_above_hull_meV_per_atom": 103, "band_gap_eV": 2.81, "magnetic_order": "none"}, "notes_on_the_results": {"notes": ["The valence bands are as high at the zone-boundary point k = (0.5, 0, 0.5), to within 0.01 eV.", "Spin–orbit coupling doesn't change the gap in r²SCAN on this structure, and so is taken not to change HSE06's.", "The remaining notes are on the crystal's structure and ground state.", "Its volume ends 7% smaller than in the measured structure from which it began. The calculation leaves out thermal and zero-point expansion."]}, "run_times": {"this_property": ["HSE06 single point with band energies (42 atoms, 30 k-points, bands at 7 k-points): 31 s on 16 vCPUs (AMD EPYC).", "r²SCAN single point, 2 runs (42 atoms): 6 s (30 k-points) and 20 s (120 k-points) on 16 vCPUs (AMD EPYC).", "r²SCAN single point with band energies, 3 runs (42 atoms, 30 k-points): from 7 s (bands at 15 k-points) to 13 s (bands at 131 k-points) on 16 vCPUs (AMD EPYC), summing to 30 s.", "r²SCAN+SOC single point with band energies (42 atoms, 30 k-points, with a search for the band edges over many further k-points): 19 s on 16 vCPUs (AMD EPYC).", "Together these used 28 vCPU-minutes.", "Of these, the runs added for a study of the band edges with spin–orbit coupling (methods run: r²SCAN, r²SCAN+SOC) used 20 vCPU-minutes.", "A calculation may also rest on runs that weren't added for it."]}}